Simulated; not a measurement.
{"formula": "RhVO4", "space_group": "Cmcm", "property": "elastic stiffness", "method": {"name": "r²SCAN, from the stresses under strains of about 1% with the atoms relaxed, at 0 K", "program": "dft", "known_error": "In our tests of r²SCAN on semiconductors and insulators without moments, the bulk modulus was typically 6% from the measured one (167 crystals), and the shear modulus 4%, mostly too high (57)."}, "notes": ["The constants are the independent ones, in Voigt's notation, with x along a and y in the plane of a and b.", "The first three moduli are a polycrystal's, as Hill's means of Reuss's and Voigt's bounds, and they give the sound speeds and the Debye temperature. The hydrostatic bulk modulus is a single crystal's, in the limit of zero pressure. The minimum conductivity is Cahill's estimate of what vibrations alone would carry in the same solid fully disordered, at high temperature, and isn't the crystal's.", "An elastically stable crystal can still have unstable vibrations."], "caution": "The crystal's structure or ground state is in some doubt; see the notes after the results.", "values": {"bulk_modulus_GPa": 107, "shear_modulus_GPa": 55.8, "young_modulus_GPa": 143, "poisson_ratio": 0.28, "elastically_stable": true, "elastic_constants_GPa": {"C11": 237, "C12": 89.0, "C13": 89.8, "C22": 129, "C23": 52.6, "C33": 188, "C44": 77.7, "C55": 57.6, "C66": 45.9}, "density_g_per_cm3": 5.02, "hydrostatic_bulk_modulus_GPa": 101, "bulk_modulus_bounds_GPa": [101, 113], "shear_modulus_bounds_GPa": [53.9, 57.8], "universal_anisotropy_index": 0.48, "bulk_over_shear_modulus": 1.91, "young_moduli_along_x_y_z_GPa": [159, 93.3, 150], "linear_compressibilities_along_x_y_z_per_TPa": [0.76, 5.88, 3.31], "longitudinal_sound_speed_km_per_s": 6.01, "transverse_sound_speed_km_per_s": 3.33, "mean_sound_speed_km_per_s": 3.71, "debye_temperature_K": 483, "minimum_lattice_thermal_conductivity_W_per_m_K": 1.3}, "structure": {"cell": {"a": 5.555, "b": 8.363, "c": 6.203}, "sites": [["Rh", "4a", 0, 0, 0], ["V", "4c", 0, 0.3536, 0.25], ["O", "8f", 0, 0.2356, 0.0357], ["O", "8g", 0.2344, 0.9778, 0.25]], "relaxed_in": "r²SCAN", "starting_structure": "a calculated one from the Open Quantum Materials Database"}, "ground_state": {"method": "r²SCAN", "program": "dft", "energy_above_hull_meV_per_atom": 0, "magnetic_order": "none"}, "notes_on_the_results": {"notes": ["The remaining notes are on the crystal's structure and ground state.", "In our tests on compounds of Rh, Ir, Pd, Pt or Au with oxygen or a halogen, so narrow a gap in r²SCAN was typically 45 to 65% narrower than HSE06's, which may itself be too wide."]}, "run_times": {"this_property": ["r²SCAN relaxation in a fixed cell for the elastic constants, 7 runs (12 atoms, 384 k-points): from 8 s (1 step) to 20 s (5 steps) on 16 vCPUs (AMD EPYC), summing to 1.9 min."]}}